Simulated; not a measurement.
{"formula": "Cu3RhO6", "space_group": "R3", "property": "magnetic ordering temperature, exchange couplings and magnons", "method": {"name": "r²SCAN linear response, with a classical Monte Carlo", "program": "The DFT code and UppASD 6.0.2"}, "notes": ["The spins are turned slightly, with all the electrons free to relax, and the energy is mapped on E = −Σ J e·e over pairs of unit vectors, so a positive J favours parallel spins.", "In a ferrimagnet the Curie–Weiss temperature describes only the susceptibility far above the transition, and says little about the transition itself.", "The magnons are from linear spin-wave theory without anisotropy.", "The Curie–Weiss temperature is much rougher than an ordering temperature, and can have the wrong sign where couplings compete.", "A coupling's neighbours are the number of such pairs that an atom of its first site has, on average.", "An element's sites are numbered as they come in the structure.", "The remaining notes are on the crystal's structure and ground state.", "r²SCAN can choose the wrong magnetic order, or give one to a crystal that really has none."], "caution": "The crystal's structure or ground state is in some doubt; see the notes after the results.", "values": {"curie_temperature_K": 308, "mean_field_temperature_K": 406, "curie_weiss_temperature_K": -104, "model_keeps_the_order": true, "magnon_bandwidth_meV": 204, "spin_wave_stiffness_meV_Å2": 783, "exchange_stiffness_pJ_per_m": 6.4, "mean_spins_with_what_they_induce_μB": {"Cu1": 1.35, "Cu2": 1.86, "Cu3": 1.22}, "chief_couplings": [{"pair": "Cu1–Cu2", "distance_Å": 2.69, "neighbours": 1, "spins": "parallel", "J_meV": 16.2}, {"pair": "Cu1–Cu2", "distance_Å": 3.4, "neighbours": 3, "spins": "parallel", "J_meV": 1.1}, {"pair": "Cu2–Cu3", "distance_Å": 2.93, "neighbours": 3, "spins": "opposed", "J_meV": 4.2}, {"pair": "Cu2–Cu3", "distance_Å": 3.98, "neighbours": 1, "spins": "opposed", "J_meV": -1.6}, {"pair": "Cu2–Cu3", "distance_Å": 6.39, "neighbours": 3, "spins": "opposed", "J_meV": -3.8}, {"pair": "Cu2–Cu3", "distance_Å": 6.39, "neighbours": 3, "spins": "opposed", "J_meV": 0.1}, {"pair": "Cu1–Cu3", "distance_Å": 3.62, "neighbours": 3, "spins": "opposed", "J_meV": -19.7}, {"pair": "Cu1–Cu3", "distance_Å": 3.7, "neighbours": 3, "spins": "opposed", "J_meV": -13.6}, {"pair": "Cu3–Cu3", "distance_Å": 7.32, "neighbours": 6, "spins": "parallel", "J_meV": 2.2}]}, "structure": {"cell": {"a": 5, "c": 13.481}, "sites": [["Cu", "3a", 0, 0, 0], ["Cu", "3a", 0, 0, 0.1998], ["Cu", "3a", 0, 0, 0.4952], ["Rh", "3a", 0, 0, 0.6934], ["O", "9b", 0.0066, 0.7004, 0.5962], ["O", "9b", 0.027, 0.3617, 0.7625]], "relaxed_in": "r²SCAN", "starting_structure": "a calculated one from the Alexandria database"}, "ground_state": {"method": "r²SCAN", "program": "dft", "energy_above_hull_meV_per_atom": 58, "magnetic_order": "ferrimagnetic"}, "notes_on_the_results": {"notes": ["In this calculation it is an insulator, with a gap of 0.29 eV. That is judged on a k-mesh, between whose points so narrow a gap may close. The moments on Rh (0.22 μB), O1 (0.12 μB) and O2 (0.16 μB) count as induced, and not as spins. Induced moments are by Hirshfeld's partitioning.", "All of one atom's couplings add up to: Cu1 +125, Cu2 +29.3, Cu3 +102 meV. In such a sum each counts as positive where it favours this order. The model fades them out between 7 and 14 Å, and each sum is of the faded ones, though the chief couplings are given whole. In the model, parallel spins lie 67 meV per spin above this order, with the structure held.", "In the model this order is stable against every small turn, so no spiral, canting or other order lies lower.", "The response is on a k-mesh of 343 points, with a smearing of 0.05 eV.", "With the same couplings, quantum spins that all had one S would have mean-field and Curie–Weiss temperatures (S + 1)/S times as large as these classical ones. But the model's moments differ in size, and if the real spins do too, no such factor holds.", "On Cu, r²SCAN's magnons are probably too high, as Sr₂CuO₂Cl₂'s are by nearly half.", "The remaining notes are on the crystal's structure and ground state.", "Without a U, the gap in r²SCAN of a compound with moments on an open d shell can be several times too narrow."]}, "run_times": {"this_property": ["r²SCAN single point (10 atoms, 196 k-points, spin-polarised, light settings): 18 s on 4 vCPUs (Intel Xeon).", "r²SCAN single point with exchange couplings (10 atoms, 7×7×7 k-mesh, spin-polarised): 15 min on 4 vCPUs (Intel Xeon).", "UppASD, classical Heisenberg Monte Carlo temperature scan with the model's ground state and spin waves (3 spins and 549 couplings per cell, supercells of some thousands of spins): 3.3 min on 2 vCPUs (AMD EPYC).", "Together these used 69 vCPU-minutes."]}}